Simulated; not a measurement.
{"formula": "BiMg2O2(PO4)", "space_group": "Cmcm", "property": "surface energy and band edges", "of": {"face": "(0 1 0)", "termination": "2 O, with P at 0.85 Å beneath it as cut"}, "method": {"name": "r²SCAN on a slab, with HSE06 for the band edges that are marked so", "program": "dft", "known_error": "In our tests on ten faces, ionisation energies were on average 0.4 eV off in HSE06 and 0.8 in r²SCAN, and up to 1.1 and 1.7 too low (MgO), and seven faces' affinities 0.3 and 0.4 eV off on average, and up to 0.9 and 1.2; the surface energy is untested."}, "notes": ["The band edges are the crystal's own, and leave out the face's states in the gap.", "The cut isn't flat, but goes round some atoms.", "The cut breaks 9.7 Mg–O (1.95 Å) bonds per nm², for the two new faces together.", "The slab is bare and stoichiometric. A learned potential (PET-OMat) chose its cut and starting positions, from which r²SCAN relaxed it, with its middle held. A reconstruction may have been missed.", "The remaining notes are on the crystal's structure and ground state.", "With spin–orbit coupling a gap in r²SCAN is usually too narrow, so it needn't be nearer the real one than the gap without."], "values": {"surface_energy_J_per_m2": 1.28, "ionisation_energy_eV": 8.48, "electron_affinity_eV": 4.18, "ionisation_energy_hse06_eV": 9.05, "electron_affinity_hse06_eV": 3.98, "gap_at_face_eV": 3.22, "filled_surface_states_above_valence_top_eV": 0.96, "empty_surface_states_below_conduction_bottom_eV": 0.12, "tensile_surface_stress_averaged_over_directions_N_per_m": -0.2, "outer_atoms_move_out_from_slab_middle_A": {"O": -0.4}}, "structure": {"cell": {"a": 7.802, "b": 11.938, "c": 5.285}, "sites": [["Bi", "4c", 0, 0.0969, 0.25], ["Mg", "8g", 0.1954, 0.4037, 0.25], ["P", "4c", 0, 0.698, 0.25], ["O", "8e", 0.1712, 0, 0], ["O", "8f", 0, 0.3764, 0.5079], ["O", "8g", 0.1622, 0.7691, 0.25]], "relaxed_in": "r²SCAN", "starting_structure": "a calculated one from the Materials Project", "slab": {"atoms": 60, "thickness_A": 17.9, "surface_cell": {"a": 5.28, "b": 7.8, "gamma": 90.0}}}, "ground_state": {"method": "r²SCAN", "program": "dft", "energy_above_hull_meV_per_atom": 0, "magnetic_order": "none"}, "notes_on_the_results": {"notes": ["The values leave out spin–orbit coupling, which takes the crystal's gap from 4.30 to 3.84 eV, and can move both band edges.", "Another cut of this face gives 1.25 J/m².", "The remaining notes are on the crystal's structure and ground state.", "Without spin–orbit coupling, a wide gap in r²SCAN of an oxide of Bi is typically within about 10% of the measured edge of absorption."]}, "run_times": {"this_property": ["The learned potential PET-OMat, first guess at the structure, which DFT may not use (20 atoms): 12 s on 4 vCPUs (AMD EPYC).", "The learned potential PET-OMat, screening and relaxations of candidate slabs, 3 runs (at most 128 atoms): from 2.5 min (1 face) to 15 min (14 faces) on 16 vCPUs (AMD EPYC), summing to 22 min.", "r²SCAN relaxation in a fixed cell, 8 runs (cell with vacuum): from 76 s (40 atoms, 12 k-points, 6 steps) to 20 min (120 atoms, 6 k-points, 8 steps) on 16 vCPUs, summing to 38 min.", "r²SCAN single point, 7 runs (cell with vacuum): from 16 s (40 atoms, 12 k-points) to 2.0 min (120 atoms, 6 k-points) on 16 vCPUs, summing to 5.7 min.", "r²SCAN single point, 8 runs: from 8 s (20 atoms, 54 k-points) to 78 s (40 atoms, 6 k-points, cell with vacuum) on 4 vCPUs (AMD EPYC), summing to 5.3 min.", "r²SCAN single point with band energies, 4 runs (cell with vacuum): from 36 s (60 atoms, 12 k-points, bands at 22 k-points) to 4.3 min (120 atoms, 6 k-points, bands at 17 k-points) on 16 vCPUs (AMD EPYC), summing to 7.3 min.", "r²SCAN single point with band energies (20 atoms, 36 k-points, bands at 1 k-point): 5 s on 4 vCPUs (AMD EPYC).", "HSE06 single point with band energies (20 atoms, 36 k-points, bands at 3 k-points): 84 s on 16 vCPUs (AMD EPYC).", "HSE06 single point, 4 runs (cell with vacuum): from 2.3 min (40 atoms, 6 k-points) to 27 min (80 atoms, 2 k-points) on 16 vCPUs, summing to 39 min.", "Together these used 31 vCPU-hours.", "These runs were for 4 cuts of its faces together."]}}